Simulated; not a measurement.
{"formula": "Cs2Pa2PuTe6", "space_group": "C2/m", "property": "orbital make-up of the electronic states", "method": {"name": "r²SCAN+rVV10, with Löwdin's projections of the states", "program": "our DFT code", "known_error": "In our tests on 61 crystals, our DFT code and VASP agreed within 0.05 eV on a centre and 1 point on a share nine times in ten, but another choice of orbitals often changes a share by 10 to 60% of itself, and typically moves a centre by 0.1 eV, or by 0.3 for an early metal's d and 0.7 for a metal's p."}, "notes": ["Our DFT code projects the states on free atoms' orbitals, made orthogonal by Löwdin's method, and our own script averages over energy, so counts and shares are approximate.", "A shell's centre is the mean energy of the middle 80% of its filled states, over all its element's atoms, and its marks are the means around their 10% and 90% points. Its count includes its share of the bonds, so a formally empty shell has one too.", "Energies are from the Fermi level, and states are counted down to −12 eV, or −17 for Cs 5p, Pa 6d, Pu 6d, Te 5s and Te 5p. A shell may have gaps between its marks, so its centre is a mean and needn't be a level. Weight in a distant band can pull a mark far out, and the centre too.", "In reality the 5f states of Pa and Pu are much changed by spin–orbit coupling and by correlation, which are left out, so their figures are only a rough guide.", "Densities of states are of both spins, and are converged to about 5%, except beside narrow peaks and in dips. Those at the Fermi level are averaged over about 0.1 eV, so beside a steep edge they take in its tail.", "The empty d shell of Cs isn't projected on, though those of Ca, Sr and Ba are. So the other atoms' figures take in part of that weight, and can read up to about a fifth higher than they would beside one of those three.", "The rest of the states lies in shells that aren't named, such as most elements' outer s, or in no orbital, as between the atoms. Most metals' empty p shells aren't projected on, so their neighbours' counts and shares take in part of that weight.", "The d shells of Pa and Pu are wide enough to take in part of the neighbours' states, so their weight in the filled states and at the Fermi level can be too high.", "These states are calculated without spin–orbit coupling, which would split Cs 5p and Te 5p.", "The remaining notes are on the crystal's structure and ground state.", "Few compounds of Pa have been made, so a missing competing phase is likelier than usual.", "A partly filled 5f shell has several states in r²SCAN, and a calculation can end in one that is up to 0.1 eV per atom above the lowest, with another gap and another ranking of the magnetic orders. In our tests, r²SCAN's volumes for metals with moments on uranium, plutonium or americium ran from 6% too small to 15% too large.", "DFT can miss strong correlation in the 5f bands of protactinium and plutonium, so the real states at the Fermi level may be quite different.", "r²SCAN+rVV10 can give a metal moments that are too large, or that the real one lacks, and can choose the wrong order."], "caution": "The crystal's structure or ground state is in some doubt; see the notes after the results.", "structure": {"cell": {"a": 7.82, "b": 13.554, "c": 9.397, "beta": 105.81}, "sites": [["Cs", "4g", 0, 0.1635, 0], ["Pa", "4h", 0, 0.3321, 0.5], ["Pu", "2c", 0, 0, 0.5], ["Te", "4i", 0.2814, 0, 0.3067], ["Te", "8j", 0.2353, 0.1696, 0.6941]], "relaxed_in": "r²SCAN+rVV10", "starting_structure": "a calculated one from the Alexandria database"}, "values": {"filled_shells": {"Cs 5p": {"electrons_per_atom": 6.0, "centre_eV": -9.98, "lower_mark_eV": -10.3, "upper_mark_eV": -9.8}, "Pa 6d": {"electrons_per_atom": 2.4, "centre_eV": null, "lower_mark_eV": null, "upper_mark_eV": -2.4}, "Pa 5f": {"electrons_per_atom": 1.8, "centre_eV": -1.11, "lower_mark_eV": -2.9, "upper_mark_eV": -0.3}, "Pu 6d": {"electrons_per_atom": 1.8, "centre_eV": null, "lower_mark_eV": null, "upper_mark_eV": -2.5}, "Pu 5f": {"electrons_per_atom": 5.6, "centre_eV": -0.79, "lower_mark_eV": -1.6, "upper_mark_eV": -0.2}, "Te 5s": {"electrons_per_atom": 1.7, "centre_eV": -11.49, "lower_mark_eV": -11.8, "upper_mark_eV": -10.4}, "Te 5p": {"electrons_per_atom": 4.5, "centre_eV": -3.01, "lower_mark_eV": -4.1, "upper_mark_eV": -2.2}}, "states_at_the_fermi_level_per_eV_per_atom": 0.53, "mean_states_per_eV_per_atom_in_ranges_from_the_fermi_level": {"−1.5 to 0 eV": 0.48, "−0.3 to 0 eV": 0.3, "0 to 0.3 eV": 0.67, "0 to 1.5 eV": 1.69}, "shares_at_the_fermi_level_percent": {"Pa 5f": 43, "Pu 5f": 41, "Pa 6d": 9, "Pu 6d": 3, "Te 5p": 2, "the rest": 2}, "states_at_the_fermi_level_per_eV_per_atom_of_its_element": {"Pa 6d": 0.27, "Pa 5f": 1.24, "Pu 6d": 0.15, "Pu 5f": 2.36, "Te 5s": 0.002, "Te 5p": 0.021}}, "ground_state": {"method": "r²SCAN+rVV10", "program": "our DFT code", "energy_above_hull_meV_per_atom": 20, "magnetic_order": "ferromagnetic", "kind_of_order_is_decided_in_this_method": false}, "notes_on_the_results": {"notes": ["Part of Pa 6d lies far down, among the s bands, which pull its lower mark down to −11.2 eV, and can pull its centre too, which comes out at −4.14 eV, so neither is given as a value.", "Part of Pu 6d lies far down, among the s bands, which pull its lower mark down to −11.5 eV, and can pull its centre too, which comes out at −4.48 eV, so neither is given as a value.", "Within 1.5 eV of the Fermi level the density of states, per eV and atom and averaged over about 0.1 eV, is highest (3.68) at +1.15 eV. It stays above half of that from +0.93 to +1.43 eV. Unaveraged, it is under 0.002, as in a gap or a very light band, from about −1.77 to −1.13 eV.", "The remaining notes are on the crystal's structure and ground state.", "The ground state's moments on protactinium and plutonium are the spins alone, without the orbital moments that spin–orbit coupling brings. The real moments on protactinium and plutonium, and their order, may be quite different, and in many such metals they vanish.", "The magnetic order is undecided, since an order that lay near or below parallel spins in rougher runs has no final run on this structure.", "Relaxing the crystal in its magnetic order failed or led to another order, so its structure is not its own minimum.", "A distortion to a lower symmetry shifts atoms by up to 0.02 Å, which is averaged out in the structure that is given.", "Spin–orbit coupling takes the ground state's density of states at the Fermi level from 0.53 to 0.64 per eV per atom."]}, "run_times": {"this_property": ["Our DFT code, r²SCAN+rVV10 single point with density of states, with its SCF unconverged (22 atoms, 60 k-points, 360-point k-mesh for the density of states, spin-polarised): 27 min on 16 vCPUs (Intel Xeon).", "Our DFT code, r²SCAN+rVV10 single point with density of states (22 atoms, 60 k-points, 360-point k-mesh for the density of states, spin-polarised): 70 min on 32 vCPUs (Intel Xeon).", "Together these used 45 vCPU-hours."]}}